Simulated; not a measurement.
{"material": "amorphous SiO₂/largely crystalline HfO₂ with an oxide layer of 50% Pr and 50% Ti, at 3.6×10¹⁴ cations/cm²", "family": "thinner and thicker dipole layers between amorphous silica and largely crystalline hafnia", "design": {"dopant": "Pr", "codopant": "Ti", "share": 50, "cations": 4}, "added_cations_1e14_per_cm2": {"Pr": 1.81, "Ti": 1.81}, "method": "Learned potentials made this structure. NEP89 quenched the two films, and PET-MAD relaxed them, and then, with every mass set to 25 u, melted the middle of the stack at 5000 K, held it at 3200 K for 4.5 ps, cooled it to 1400 K in 9 ps and then to 100 K, and relaxed it. r²SCAN in our DFT code at 500 eV (PAW, Γ point, dipole correction) then relaxed it for up to 12 steps, towards 0.12 eV/Å. Atoms tagged 0 stayed where the potentials put them, and those tagged 2 moved as one body. The undoped stacks' and crystalline oxides' values were calculated beforehand in our DFT code, with the same PAW files. A threshold shift is the vacuum step of a blank, which is the same stack with a layer of HfO₂, less this stack's. The learned potential is poor for open 4f shells, so it melted La in place of Pr, and only the DFT relaxation tells the two apart. There Pr is trivalent, with its 4f electrons held in the core, so their levels are left out of the gap. The blank's layer has as many cations as this one. What HSE06 adds to the blank is taken from a blank with eight. No cell was tested for whether bonds still join the silica to the hafnia.", "check_against_measurements": "At this dose the method failed its check. With La, Al and Y, mean shifts from the blank were 0.165 V off, where predicting no shift gives 0.166, though the three came out in the measured order. From the stack with no layer, which wasn't the check's zero, they were 0.05 V off. The measured values were interpolated or scaled from other doses, and the other elements and quantities are unchecked at this one. No measured shift was compared for Pr. Measured with Ti alone, in other stacks: about +0.25 V for 1 nm of its oxide (Maeng et al., Applied Physics Letters 96, 082905, 2010).", "limits": "There is no silicon channel, gate metal or fixed charge, and the layer was put at the interface by hand. The potentials have no explicit long-range electrostatics. PET-MAD's energies favour large dipoles more than r²SCAN's do, so it probably exaggerates differences between layers. The slab's free faces can set its gap. The melt's height is fixed by an assumed volume for each oxide, which the added thickness mostly repeats.", "note": "This is one small glass. Its step scatters from glass to glass by 0.6 to 1.2 V, depending on the layer, so only the mean of many is a prediction. A state's shares are as our DFT code divides it among the atoms, and another division would give other shares.", "caution": "Some of these results are doubtful; see the notes after them.", "zero_of_the_shifts": "The blank only adds HfO₂ to HfO₂, which should shift nothing, yet its vacuum step lies 0.21 ± 0.05 V from that of the stack with no layer, for an unknown cause. So the zero of these shifts is unsure by about that much, and those from the blank were mostly more negative than the measured ones.", "threshold_shift_of_all_cells_V": {"mean": -0.266, "standard_error": 0.067, "cells": 128, "mean_from_the_stack_with_no_layer": -0.053}, "r2SCAN": {"vacuum_step_hafnia_less_silica_eV": -0.372, "slab_gap_eV": 2.617, "highest_filled_state_shares": {"O": 0.94, "Si": 0.0, "Hf": 0.06, "Ti": 0.0, "Pr": 0.0}, "lowest_empty_state_shares": {"O": 0.22, "Si": 0.02, "Hf": 0.0, "Ti": 0.76, "Pr": 0.0}, "threshold_shift_V": -0.551, "largest_force_left_eV_per_angstrom": 0.258, "dopants": {"Pr": {"effective_coordination_number": 5.33, "oxygen_bond_angstrom": 2.474, "share_of_its_oxygens_on_Si": 0.5, "share_of_its_oxygens_on_Hf": 0.67}, "Ti": {"effective_coordination_number": 4.01, "oxygen_bond_angstrom": 1.848, "share_of_its_oxygens_on_Si": 0.62, "share_of_its_oxygens_on_Hf": 0.25}}, "Si_O_Si_bridges": 39, "oxygens_on_one_Si": 17, "O_O_bonds": 0}, "structure_from_the_learned_potentials": {"cell_angstrom": [10.5, 10.5, 28.0], "elements": "O O Si Si Si O O O Si O O Si O O Si O Si O Si Si O O O O O Si O Si O O O O Si O Si Si O O Si O O O O Si O O O O O O Si O O Si O O O O O O Si O Si O Si Si O O O Si Si O O O O O O O Hf O O Hf O Hf O Hf Hf O Hf O Hf Hf O O Hf O O O Hf O O O O O O Hf O O Hf O O Hf O O Hf O Hf O Hf O Hf Hf Hf O Hf O Hf O O O Hf O O O O O O O O O Hf O O Hf O Ti O Pr O Pr O O O Ti O", "tags": "11100011100110011011101000011110000000100010011110101111001111101011100022111121112122111221121122212221122111211111211112212211121212112211111211111111111", "positions_angstrom": [[5.159, 8.67, 10.454], [9.091, 1.264, 10.626], [0.999, 6.552, 10.959], [5.177, 0.056, 6.842], [10.236, 8.836, 7.228], [8.065, 0.122, 8.541], [6.622, 2.304, 14.544], [2.16, 7.514, 11.544], [4.861, 4.677, 11.922], [1.141, 4.42, 7.621], [4.697, 5.555, 5.661], [2.704, 3.381, 15.522], [3.858, 9.217, 15.396], [2.021, 5.082, 5.257], [1.091, 3.98, 6.055], [2.428, 5.155, 18.988], [5.378, 7.698, 11.733], [6.965, 6.523, 6.805], [7.98, 0.191, 10.131], [4.609, 4.022, 9.163], [1.142, 6.382, 9.36], [5.476, 10.496, 8.405], [8.346, 7.06, 9.167], [4.266, 1.364, 6.443], [8.49, 2.088, 6.812], [3.159, 6.142, 5.787], [2.283, 10.496, 5.471], [5.164, 10.234, 9.959], [1.736, 3.092, 14.18], [1.96, 2.333, 10.537], [3.218, 4.841, 9.383], [9.384, 10.019, 6.432], [2.674, 8.983, 5.985], [4.204, 9.258, 6.562], [2.622, 1.268, 6.455], [8.585, 3.684, 6.468], [8.774, 4.814, 7.649], [2.877, 6.382, 7.374], [2.896, 1.551, 9.419], [6.706, 0.15, 6.236], [2.934, 7.616, 5.103], [1.292, 8.655, 6.817], [1.904, 9.665, 13.213], [8.154, 0.487, 6.963], [1.854, 2.555, 5.877], [8.384, 9.227, 10.681], [4.083, 2.531, 8.871], [4.681, 6.249, 11.585], [5.43, 4.016, 10.556], [9.471, 7.399, 7.035], [7.137, 3.408, 13.491], [7.084, 4.106, 5.878], [3.439, 3.967, 12.28], [9.035, 1.772, 12.158], [6.452, 0.455, 10.66], [6.057, 9.876, 14.095], [10.009, 3.853, 5.622], [5.543, 4.683, 8.025], [6.805, 7.579, 12.402], [10.111, 7.392, 11.062], [9.313, 8.204, 9.868], [9.532, 1.565, 15.374], [2.513, 8.228, 12.951], [2.164, 1.002, 8.015], [5.016, 8.721, 14.421], [2.068, 5.464, 8.438], [8.775, 0.497, 13.138], [3.681, 0.359, 10.234], [5.948, 4.489, 13.129], [8.352, 6.4, 7.667], [6.032, 5.204, 6.551], [10.206, 9.215, 8.808], [9.376, 3.412, 21.252], [1.87, 10.273, 20.633], [2.273, 1.788, 19.052], [9.255, 3.621, 16.758], [8.467, 4.226, 13.963], [10.363, 2.607, 12.674], [3.313, 8.673, 21.082], [1.472, 3.504, 16.62], [7.712, 4.504, 19.234], [8.87, 8.63, 17.59], [9.955, 8.756, 22.897], [5.955, 3.734, 20.094], [1.901, 1.678, 22.558], [3.082, 1.636, 20.895], [7.606, 0.393, 14.763], [7.298, 5.46, 15.857], [8.552, 5.322, 17.572], [4.13, 3.455, 21.048], [8.687, 1.494, 21.048], [0.82, 0.108, 18.865], [0.039, 5.48, 14.827], [6.811, 4.829, 21.793], [6.116, 0.142, 19.891], [6.752, 2.252, 21.089], [9.767, 7.106, 21.011], [7.213, 7.819, 22.823], [5.938, 6.693, 21.872], [9.934, 6.816, 17.133], [9.881, 10.248, 20.757], [1.506, 3.628, 20.759], [1.982, 8.724, 22.712], [10.279, 1.983, 18.958], [7.493, 7.069, 17.724], [0.627, 6.999, 22.472], [1.724, 6.888, 20.773], [5.136, 1.826, 18.983], [5.985, 7.552, 18.927], [5.624, 3.984, 17.396], [1.893, 5.104, 22.781], [5.312, 2.125, 17.011], [7.59, 9.121, 19.153], [7.682, 2.683, 12.152], [8.836, 1.723, 17.473], [4.721, 6.967, 17.403], [8.72, 5.316, 21.013], [5.135, 9.49, 18.282], [1.193, 3.562, 18.697], [3.623, 2.092, 15.931], [1.1, 6.845, 18.736], [3.024, 5.249, 21.073], [0.513, 3.461, 22.453], [0.124, 8.623, 18.801], [8.383, 8.616, 21.418], [9.897, 1.496, 22.74], [3.479, 8.756, 17.333], [10.263, 5.141, 19.035], [4.259, 8.405, 12.899], [7.38, 10.409, 21.416], [5.297, 5.623, 16.094], [9.917, 5.287, 22.793], [9.829, 10.487, 17.363], [5.397, 8.464, 20.635], [7.431, 6.935, 20.423], [8.129, 9.131, 15.733], [3.943, 6.84, 22.133], [4.308, 0.097, 21.32], [7.014, 1.093, 16.679], [5.084, 5.78, 20.017], [10.149, 3.507, 14.808], [7.816, 1.223, 19.116], [0.003, 8.347, 14.947], [0.689, 10.346, 22.346], [5.65, 7.29, 14.845], [1.711, 3.415, 12.043], [2.022, 7.221, 16.936], [0.927, 10.474, 15.074], [3.662, 4.673, 15.406], [8.076, 7.009, 14.222], [2.01, 10.168, 17.27], [2.289, 7.141, 14.121], [2.874, 8.211, 19.19], [0.958, 6.934, 15.397], [1.006, 5.051, 11.631]]}, "structure_after_r2SCAN": {"cell_angstrom": [10.5, 10.5, 28.0], "elements": "O O Si Si Si O O O Si O O Si O O Si O Si O Si Si O O O O O Si O Si O O O O Si O Si Si O O Si O O O O Si O O O O O O Si O O Si O O O O O O Si O Si O Si Si O O O Si Si O O O O O O O Hf O O Hf O Hf O Hf Hf O Hf O Hf Hf O O Hf O O O Hf O O O O O O Hf O O Hf O O Hf O O Hf O Hf O Hf O Hf Hf Hf O Hf O Hf O O O Hf O O O O O O O O O Hf O O Hf O Ti O Pr O Pr O O O Ti O", "tags": "11100011100110011011101000011110000000100010011110101111001111101011100022111121112122111221121122212221122111211111211112212211121212112211111211111111111", "positions_angstrom": [[5.082, 8.798, 10.463], [9.091, 1.277, 10.642], [0.989, 6.674, 10.924], [5.177, 0.056, 6.842], [10.236, 8.836, 7.228], [8.065, 0.122, 8.541], [6.594, 2.625, 13.899], [2.078, 7.73, 11.485], [4.841, 4.877, 11.874], [1.141, 4.42, 7.621], [4.697, 5.555, 5.661], [2.515, 4.064, 15.609], [3.572, 9.78, 15.289], [2.021, 5.082, 5.257], [1.091, 3.98, 6.055], [1.91, 6.009, 18.941], [5.215, 7.884, 11.788], [6.965, 6.523, 6.805], [7.968, 0.238, 10.134], [4.593, 4.057, 9.154], [1.15, 6.419, 9.337], [5.476, 10.496, 8.405], [8.308, 7.089, 9.152], [4.266, 1.364, 6.443], [8.49, 2.088, 6.812], [3.159, 6.142, 5.787], [2.283, 10.496, 5.471], [5.146, 10.342, 9.967], [1.525, 3.691, 14.305], [2.006, 2.518, 10.468], [3.206, 4.868, 9.393], [9.384, 10.019, 6.432], [2.674, 8.983, 5.985], [4.204, 9.258, 6.562], [2.622, 1.268, 6.455], [8.585, 3.684, 6.468], [8.774, 4.814, 7.649], [2.877, 6.382, 7.374], [2.89, 1.642, 9.397], [6.706, 0.15, 6.236], [2.934, 7.616, 5.103], [1.292, 8.655, 6.817], [1.735, 10.059, 12.936], [8.154, 0.487, 6.963], [1.854, 2.555, 5.877], [8.345, 9.265, 10.677], [4.087, 2.578, 8.792], [4.536, 6.438, 11.547], [5.383, 4.116, 10.546], [9.471, 7.399, 7.035], [7.309, 3.857, 13.193], [7.084, 4.106, 5.878], [3.49, 4.093, 12.364], [9.185, 1.995, 12.082], [6.45, 0.567, 10.647], [5.83, 10.321, 14.002], [10.009, 3.853, 5.622], [5.543, 4.683, 8.025], [6.616, 7.864, 12.502], [10.066, 7.434, 11.032], [9.268, 8.239, 9.854], [9.28, 2.361, 15.451], [2.318, 8.594, 12.838], [2.164, 1.002, 8.015], [4.764, 9.198, 14.396], [2.068, 5.464, 8.438], [8.805, 0.9, 13.255], [3.682, 0.492, 10.244], [6.109, 4.907, 12.869], [8.352, 6.4, 7.667], [6.032, 5.204, 6.551], [10.206, 9.215, 8.808], [8.902, 4.318, 21.223], [1.396, 11.179, 20.604], [1.682, 2.675, 19.03], [9.215, 4.424, 17.05], [8.444, 4.674, 14.0], [10.687, 2.468, 12.534], [2.839, 9.579, 21.052], [1.256, 4.347, 16.655], [7.27, 5.375, 19.247], [8.424, 9.417, 17.657], [9.481, 9.662, 22.867], [5.489, 4.594, 20.092], [1.427, 2.584, 22.529], [2.608, 2.542, 20.866], [7.289, 0.963, 14.688], [6.99, 5.936, 15.984], [8.193, 6.132, 17.648], [3.656, 4.361, 21.018], [8.214, 2.4, 21.018], [0.338, 0.968, 18.812], [-0.415, 6.256, 14.977], [6.338, 5.735, 21.763], [5.537, 0.974, 19.986], [6.337, 3.185, 21.135], [9.293, 8.012, 20.981], [6.74, 8.726, 22.794], [5.464, 7.599, 21.842], [9.512, 7.656, 17.149], [9.407, 11.154, 20.727], [1.032, 4.534, 20.729], [1.508, 9.63, 22.682], [9.656, 2.787, 19.094], [7.015, 7.81, 17.724], [0.153, 7.905, 22.442], [1.25, 7.794, 20.744], [4.413, 2.618, 19.281], [5.509, 8.428, 18.903], [5.192, 4.601, 17.654], [1.42, 6.01, 22.752], [4.942, 2.672, 17.356], [7.08, 9.983, 19.12], [8.152, 3.228, 11.94], [8.324, 2.55, 17.462], [4.292, 7.822, 17.388], [8.247, 6.222, 20.983], [4.638, 10.561, 18.168], [0.605, 4.419, 18.697], [3.419, 2.804, 16.107], [0.684, 7.717, 18.711], [2.55, 6.155, 21.043], [0.039, 4.367, 22.423], [-0.299, 9.481, 18.818], [7.91, 9.522, 21.389], [9.423, 2.402, 22.71], [3.001, 9.677, 17.235], [9.784, 6.084, 19.151], [4.069, 8.672, 12.894], [6.906, 11.316, 21.386], [5.0, 6.298, 16.328], [9.443, 6.193, 22.764], [9.198, 11.312, 17.524], [4.924, 9.37, 20.605], [6.953, 7.847, 20.401], [7.825, 9.748, 15.761], [3.469, 7.746, 22.104], [3.835, 1.003, 21.29], [6.614, 1.96, 16.408], [4.627, 6.704, 19.977], [10.048, 4.226, 15.121], [6.986, 2.223, 18.923], [-0.347, 9.035, 14.73], [0.215, 11.252, 22.316], [5.423, 7.824, 14.955], [1.752, 3.574, 12.01], [1.594, 8.113, 16.892], [0.527, 11.171, 14.536], [3.494, 5.342, 15.444], [7.845, 7.569, 14.395], [1.477, 11.006, 17.114], [1.944, 7.638, 14.084], [2.482, 9.111, 19.133], [0.614, 7.697, 15.352], [1.026, 5.193, 11.636]]}, "notes_on_the_results": {"known_limit": "Where our DFT code holds a lanthanide's 4f shell in the core, it uses pslibrary's PAW files with an added f projector. That projector was set by agreement with VASP, so a repeat in VASP isn't wholly independent. "}, "run_times": ["melt and quench of 2 cells with the learned potential PET-MAD, 64 runs (155 atoms): 2,982 to 7,378 s each on 4 vCPUs (AMD EPYC, Intel Xeon).", "r²SCAN relaxation in our DFT code, 128 runs (155 atoms): 131 to 1,157 s each on 16 vCPUs (AMD EPYC, Intel Xeon).", "HSE06 single point in our DFT code, 4 runs (155 atoms): 582 to 663 s each on 16 vCPUs (AMD EPYC)."]}